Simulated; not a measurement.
{"formula": "BaPdSc2Se4", "space_group": "Cmcm", "property": "refractive index and optical absorption", "method": {"name": "r²SCAN by independent particles, moved to HSE06's gap, without excitons, local fields, phonons or spin–orbit coupling", "program": "dft", "known_error": "In our tests on 54 crystals with direct gaps over 1.2 eV, it missed the refractive index measured below the gap by 3% on average, while Abbe numbers were about a quarter too high, and absorption near the edge was often only half the measured."}, "notes": ["The onsets share the error of HSE06's gap. In our tests on nine compounds of Pd, Pt or Ir without moments, none an oxide, fluoride or chloride, HSE06 missed the measured gap by 0.3 eV on average, either way.", "Coordinates of k are in the reciprocal axes of the conventional cell."], "caution": "Some of these results are doubtful; see the notes after them.", "structure": {"cell": {"a": 4.052, "b": 13.58, "c": 13.927}, "sites": [["Ba", "4c", 0, 0.1227, 0.25], ["Pd", "4c", 0, 0.8421, 0.25], ["Sc", "8f", 0, 0.369, 0.0737], ["Se", "4a", 0, 0, 0], ["Se", "4c", 0, 0.4496, 0.25], ["Se", "8f", 0, 0.2639, 0.6009]], "relaxed_in": "r²SCAN", "starting_structure": "a calculated one from the Alexandria database"}, "values": {"refractive_index_at_long_wavelengths": 3.04, "electronic_permittivity": 9.23, "refractive_index_at_589_nm": 3.58, "refractive_index_at_589_nm_by_polarisation": {"along a": 3.41, "along b": 3.37, "along c": 3.94}, "birefringence_at_long_wavelengths": 0.222, "birefringence_at_589_nm": 0.568, "abbe_number": null, "onset_of_direct_absorption_at_1_per_μm_eV": 1.24, "onset_above_band_gap_eV": 0.18, "onset_of_direct_absorption_at_10_per_μm_eV": 2.15, "direct_absorption_at_589_nm_per_μm": 8.8, "efficiency_of_an_ideal_solar_cell_0.5_μm_thick_by_direct_absorption_percent": 27.3}, "ground_state": {"method": "r²SCAN", "program": "dft", "energy_above_hull_meV_per_atom": 101, "magnetic_order": "none"}, "notes_on_the_results": {"notes": ["Every transition is moved up by 0.52 eV, which makes the least direct gap 1.14 eV, as in HSE06. The band gap in HSE06 is 1.06 eV, and without phonons nothing is absorbed between the two.", "The transition across r²SCAN's least direct gap, at the zone-boundary point k = (0, 1, 0), is forbidden or nearly so: its Kane energy 2|p|²/m is under 0.01 eV. The first transition at that point whose mean Kane energy is 1 eV or more lies 1.85 eV higher.", "Some polarisation reaches 1 per μm at 1.18 eV, and at 1.29 eV all of them do, a spread of 0.12 eV. By axis, it is first reached at 1.18 eV along a, 1.29 eV along b and 1.24 eV along c.", "Up to 8 eV, the mean ε₂, smoothed by 0.1 eV, has peaks of 11 at 2.9 eV and 7.6 at 6.3 eV.", "Light of 589 nm lies above the direct gap, so the index there is the real part of a complex one, which we haven't tested and which can change fast with the wavelength. The mean index rises by 0.3393 from 656 to 486 nm, for an Abbe number of 7.6, which doesn't count, since the crystal absorbs at or near those wavelengths.", "Sunlight (AM1.5G) offers 45.2 mA/cm² above the band gap of 1.06 eV, of which a film 500 nm thick on a mirror, with no reflection at its front, absorbs 38.7 by direct transitions. With only the radiative loss of a perfect absorber with that gap, a film's efficiency would be 27.3%.", "The remaining notes are on the crystal's structure and ground state.", "At its size, the gap in r²SCAN is typically 20 to 40% too narrow, by our tests, and can be under half the real one."]}, "run_times": {"this_property": ["HSE06 single point with band energies (16 atoms, 40 k-points, bands at 5 k-points): 42 s on 16 vCPUs (AMD EPYC).", "r²SCAN single point with independent-particle optics (16 atoms, 96 k-points, 225 bands, k·p interpolation between the k-points): 3.0 min on 4 vCPUs (AMD EPYC).", "r²SCAN single point with independent-particle optics (16 atoms, 96 k-points, 1 k-point for the optics, 64 empty bands): 68 s on 4 vCPUs (AMD EPYC).", "Together these used 28 vCPU-minutes."]}}